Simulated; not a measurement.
{"material": "amorphous Hf₅₀Al₂₆Zr₁₅La₉ oxynitride with 31% N", "nominal_atomic_percent": {"Al": 10.08, "Hf": 19.38, "La": 3.49, "N": 18.98, "O": 42.26, "Zr": 5.81}, "how_its_cells_were_made": "The learned potential PET-MAD-S 1.6 cooled 6 melts of about 102 atoms (starting temperature 4100 to 4500 K) at 90 to 280 K/ps, with its pressure corrected to DFT's, to 45% of their starting temperature, and then to 300 K in a few ps. VASP, in r²SCAN+rVV10 without spin, then relaxed each glass's atoms and volume at 0 K. Springs kept the hot anions from pairing. So fast a quench leaves more disorder than a real glass has, and the composition may really crystallise or unmix.", "cell": "Number 3 of 6. One cell's values scatter about the glass's.", "atoms_in_the_cell": {"Al": 11, "Hf": 19, "La": 4, "N": 19, "O": 44, "Zr": 6}, "structure": {"method": "A learned potential's quench, last relaxed in r²SCAN+rVV10 by our DFT code.", "cubic_cell_side_angstrom": 10.97, "positions_angstrom": {"Al": [[10.63, 1.08, 4.04], [0.62, 10.2, 5.97], [0.23, 1.1, 8.75], [7.4, 5.85, 0.82], [10.34, 7.33, 6.44], [9.02, 4.66, 6.43], [7.29, 7.32, 6.62], [0.94, 5.63, 8.68], [9.42, 2.88, 1.99], [9.85, 5.84, 1.27], [8.73, 1.76, 7.01]], "Hf": [[8.34, 9.98, 5.93], [3.5, 8.61, 7.64], [5.45, 8.42, 10.89], [7.76, 2.15, 4.42], [2.79, 10.91, 10.47], [5.92, 0.39, 8.35], [8.55, 6.69, 9.12], [3.52, 2.74, 8.67], [3.36, 9.94, 2.54], [3.37, 4.94, 6.66], [10.75, 0.08, 0.55], [0.92, 2.68, 6.43], [3.72, 6.19, 9.58], [7.0, 7.87, 3.22], [1.99, 7.54, 1.03], [4.69, 2.34, 5.47], [2.53, 1.96, 3.08], [9.3, 3.55, 9.86], [8.51, 10.01, 9.42]], "La": [[6.28, 2.39, 0.49], [4.36, 5.17, 2.56], [0.46, 4.75, 3.77], [10.46, 8.45, 3.4]], "N": [[2.7, 6.63, 7.67], [8.44, 6.63, 2.28], [10.6, 10.5, 9.39], [4.51, 4.57, 8.45], [3.97, 6.97, 0.67], [2.28, 8.26, 3.05], [7.8, 3.24, 6.24], [2.01, 0.99, 1.26], [9.18, 0.99, 5.26], [8.5, 0.25, 0.07], [8.92, 5.45, 10.73], [1.37, 9.37, 0.33], [3.0, 2.7, 6.51], [10.65, 6.89, 8.19], [7.91, 0.26, 7.69], [10.09, 9.12, 6.08], [3.55, 0.28, 4.12], [0.96, 2.37, 4.37], [4.65, 7.91, 9.11]], "O": [[1.64, 6.67, 10.1], [10.62, 4.23, 5.94], [6.85, 8.97, 1.48], [7.25, 2.92, 9.3], [10.04, 1.26, 2.35], [6.87, 7.01, 10.53], [8.98, 3.45, 3.57], [4.21, 10.06, 0.66], [0.52, 10.55, 4.21], [1.87, 1.59, 9.34], [6.75, 6.12, 7.71], [3.06, 3.81, 10.44], [1.86, 9.03, 6.26], [6.82, 8.52, 5.43], [5.32, 2.18, 7.54], [10.1, 2.34, 8.01], [4.47, 1.17, 9.77], [4.32, 2.86, 3.52], [7.13, 1.38, 2.57], [4.2, 8.21, 5.71], [5.72, 6.5, 3.6], [4.76, 10.31, 7.18], [5.09, 9.23, 3.25], [6.4, 10.02, 9.75], [6.2, 0.83, 5.23], [0.73, 0.7, 6.98], [2.16, 3.77, 2.14], [0.36, 6.61, 1.84], [10.68, 2.0, 10.6], [9.89, 9.72, 1.7], [0.3, 4.38, 9.86], [8.01, 8.44, 7.8], [5.19, 4.23, 5.83], [8.77, 6.42, 5.97], [8.29, 9.56, 3.8], [2.29, 9.71, 8.86], [1.67, 4.23, 7.75], [6.15, 4.62, 1.11], [8.8, 4.76, 8.2], [10.6, 4.13, 1.56], [2.77, 5.5, 4.72], [8.39, 3.01, 0.64], [0.43, 6.89, 5.06], [9.46, 8.29, 10.09]], "Zr": [[6.46, 4.08, 7.77], [1.35, 3.22, 0.27], [0.47, 8.61, 9.39], [5.0, 10.07, 5.06], [8.02, 10.59, 1.89], [2.45, 7.53, 4.94]]}}, "density": {"method": "The volume that VASP's r²SCAN+rVV10 gave after the learned potential's quench.", "known_error": "It was 4% from the measured density (root mean square) in 45 oxide glasses and dense films.", "g_per_cm3": 7.25}, "thermal_conductivity": {"method": "Calculated by the harmonic theory of Allen and Feldman, in r²SCAN+rVV10 without spin, by our plane-wave PAW DFT code. That relaxed the cell's atoms again at its volume, to 0.003 eV/Å, and found its force constants by perturbation theory, at 500 eV and Γ. They were interpolated to 4×4×4 wavevectors, with the long-ranged forces of the Born charges. A mode's diffusivity sums its couplings to the others by the heat flux, and we gave that sum's delta function a Gaussian's standard deviation of 1.2 meV, which is four spacings of the lower half of the modes. The modes have Bose–Einstein statistics, and the structure is frozen at every temperature. Anharmonicity, the long free paths of sound waves, any electrons' heat and a film's interfaces are left out.", "known_error": "It usually reads low, and it failed its check on films. For about 55 bulk oxide glasses at room temperature, it gave a median 0.8 of the measured value, and 0.65 to 1.1 for eight in ten. About a quarter of those were measured as diffusivities, which we multiplied by our own heat capacities. For 19 oxide and nitride films the median was 0.8 too, but that range was 0.5 to 1.6, and it predicted the changes between one laboratory's films no better than assuming none. In–Zn and In–Ga–Zn oxides read 0.45 to 0.75, and no oxide of Hf or Zr could be checked. Other temperatures are nearly unchecked, and the cold values can be much lower still, as Si₃N₄'s was at 100 K.", "at_300_k_w_per_m_k": 0.763, "along_x_y_and_z_at_300_k_w_per_m_k": [0.741, 0.787, 0.76], "by_temperature_w_per_m_k": {"100 K": 0.356, "150 K": 0.503, "200 K": 0.617, "250 K": 0.701, "300 K": 0.763, "400 K": 0.841, "500 K": 0.885, "600 K": 0.912}}, "dielectric_response": {"method": "Perturbation theory in r²SCAN+rVV10 by our DFT code, on a shifted 2×2×2 mesh, with the ions' part from the harmonic modes at Γ. One soft mode can dominate that part in a cell.", "known_error": "These weren't themselves checked against measurements. In 356 oxide cells both constants were a median 2% above those of a method in VASP, whose static constant erred by about 25% against measured oxides. That one was 1.6 to 1.8 times too high for five of nine films with much La or Zr, and only 0.4 to 0.6 of the four highest measured constants, those of Nb₂O₅, SrTa₂O₆, LaLuO₃ and a bismuth borate.", "electronic_dielectric_constant": 4.85, "static_dielectric_constant": 19.3, "mean_born_charges_e": {"Al": 2.88, "Hf": 4.65, "La": 4.24, "N": -2.96, "O": -2.49, "Zr": 4.81}}, "notes_on_the_results": {"remarks": ["1 of the 6 melts showed Bragg peaks at first, and ended amorphous only when cooled again, faster."]}, "run_times": ["r²SCAN+rVV10 relaxation, perturbation theory with a field and Allen–Feldman sums in our DFT code (103 atoms): 800 s on 16 vCPUs (AMD EPYC)."]}